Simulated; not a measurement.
{"subject": "A step of wet etching: the Si–Ge bond of SiH₂(OH)–GeH₃, attacked in water by OH⁻ with N(CH₃)₄⁺, with 3 further water molecules", "context": "The cluster is a free molecule that stands for one site of SiGe, with no lattice to hold it. The etchant is met in concentrated TMAH. Clusters and etchants are crossed systematically, so this needn't be a workable etch, and one step's rate isn't a film's etch rate.", "cluster_smiles": "O[SiH2:1][GeH3:2]", "etchant_smiles": "[OH-:3].C[N+](C)(C)C", "numbered_atoms": "1 is the centre, 2 leaves it, and 3 or an atom like it attacks. Protons on N, O, S and halogens are free to move, so the names are of the starting forms.", "total_charge": 0, "method": {"search": "A learned potential (OrbMol-v2), with a correction for the solvent that we fitted to DFT, searched at random for the complexes, intermediates and saddles, with protons passing directly or by way of the other molecules. It kept only paths on which the named etchant breaks the named bond, though a water may bind the centre too, and which leave the cluster's other bonds whole. So an attack by another of the molecules, on another bond or on a capping group may be faster. Most of that search ran on a quicker network that we taught to copy the potential, which then refined the lowest. All structures are closed shells, so no path by way of radicals, or of the solid's own electrons and holes, was searched.", "structures_and_vibrations": "B3LYP-D4 in PySCF, in a C-PCM continuum of water with SMD's radii (but at least 2 Å for metals), then converged the lowest candidates, followed each saddle downhill to both its ends by relaxations in short steps, and gave the vibrations, by differences of its forces. Its basis is def2-SVP on H to F, and def2-TZVP on heavier atoms without the main groups' f functions, with diffuse functions on N, chalcogens and halogens. Every structure, vibration and energy here is from DFT or beyond. ", "energies": "Final energies are single points by PySCF, in the def2-TZVPD basis with density fitting, in SMD's continuum of water at 25 °C, with SMD18's radii for Br and I and at least 2 Å for each metal. Elements past Kr have def2's scalar-relativistic core potentials, and there is no other relativity, no spin–orbit coupling and no counterpoise correction. The second continuum is C-PCM, with 1.2 times the van der Waals radii (1.32 Å for H, and at least 2.4 Å for metals) and no surface tensions. The values in a vacuum are on the same structures. There most ions with two or more negative charges don't bind their last electrons, which only the basis holds in. CCSD(T) is a composite estimate of its basis limit in a vacuum, with ωB97M-V's solvation energy added: Hartree–Fock in quadruple zeta, MP2's correlation extrapolated from triple and quadruple zeta (both by PySCF), and Psi4's DLPNO-CCSD(T) less its local MP2 in triple zeta, with its normal cut-offs, but for a tight one on pairs and looser ones on triples. The bases are jun-cc-pV(n+d)Z for H, B to F and Al to Cl, cc-pwCVnZ for the d block, and aug-cc-pwCVnZ less its highest diffuse shell for the heavier p block, with core potentials from Cu on. The d block's outer cores and the heavier p block's d shells are correlated, and other cores are frozen. On 14 small reactions of ours, the local approximation was 0.014 eV (0.6% of their mean size) from canonical CCSD(T) on average, and at most 0.04 eV (3%), and bound every complex a little too weakly.", "charges_and_bond_orders": "Charges, Wiberg's bond orders (both in intrinsic atomic orbitals) and frontier levels are ωB97M-V's in SMD. Atoms are numbered by their lines in that point's own structure, and angles are in degrees.", "free_energies": "A free energy adds to each method's energy the zero-point and thermal terms of a rigid rotor and harmonic oscillator, with Grimme's free-rotor entropy for soft modes, at 1 mol/L. Each state is the lowest arrangement that was found for it, with no symmetry number or entropy of conformers, so values are for one bond. Changes of conformer and of hydrogen bonds, the moves of protons away from an intermediate's centre or within the reactants' and products' complexes, and a metal's uptake of water are all taken to be fast.", "barriers_and_rates": "The barrier is the largest rise in free energy along the path, from the separate reactants, their complex, or any intermediate that is reached before that rise's top. B3LYP-D4, with estimated thermal terms, judges which minima off the path are so reached. But where such a minimum seemed deep enough to raise the barrier, and its way in lay within about 30 kJ/mol of that top, ωB97M-V at 25 °C settles it for all methods. Every method's barrier is along the path that is lowest by ωB97M-V, which needn't be its own lowest. Rates are Eyring's, with no tunnelling or recrossing. The continuum is that of pure water at 25 °C at every temperature, which is a rough stand-in for a hot or concentrated bath, and its own entropy is counted in the energy. Bringing molecules together costs a gas's entropy here, so a barrier from the separate reactants probably grows too fast with temperature, by roughly 15 kJ/mol in 100 K, and these rates give no reliable activation energy."}, "known_errors": "These calculations missed their check against measurements, in every method. On 31 measured rates of molecules in water, ωB97M-V's barriers are 13 kJ/mol (17%) off on average, which is over a hundredfold in rate. It orders 49 of 53 clearly different pairs of molecules' rates rightly, but its differences are about as far off as the measured ones are large. Against 19 etch rates of Si, Ge and their compounds, each taken as one site's barrier, it's 27 kJ/mol (30%) off, and orders only 16 of 21 clear pairs rightly, so it doesn't predict selectivities. Its 22 activation energies are 30 kJ/mol (51%) too low on average. No molecule tested an oxidation, fluoride's attack on Si, or any bond of Si or Ge but Si–O, and nothing tested HfO₂, ZrO₂, a low-k film or any III–V compound but AlN. For bonds of Ge, ωB97M-V rightly makes SiGe slower than Si in TMAH, but with a barrier 40 kJ/mol (46%) too high. That of Ge in H₂O₂ is 57 (83%) too high, which wrongly makes it slower than Si there, though it really etches far faster. Water's own path also runs in such a bath, so a barrier above water's doesn't mean that this etchant slows the step. In our own tests, three new searches in place of the one, with an earlier and less thorough way of following them up, moved 102 barriers by 4 kJ/mol (6%) on average, 13 of them by over 10, and by at most 26. Converging and vibrating the structures again in a triple-zeta basis on every atom moved 21 smaller cases' barriers by 1.2 kJ/mol (1.4%) on average, and by at most 4. The forces leave out the grid's response. Adding it, on a finer grid, moved 34 structures' free energies by 0.3 kJ/mol on average (0.4% of a typical barrier), and by at most 3.", "separate_reactants": {"about": "The zero of every level is the cluster alone at 1 mol/L, and the etchant together with its waters at 1 mol/L, each in the continuum. That leaves out the coming together of C₄H₁₂N⁺ and OH⁻ from a dilute bath, whose free energy is +6 kJ/mol by ωB97M-V at 1 mol/L, from three waters round each.", "cluster": {"centre": "Si2", "centre's_charge": 0.92, "centre's_neighbours": [{"atoms": "Si2–Ge3", "group": "GeH₃, which leaves", "length_ang": 2.392, "bond_order": 0.96, "charge": 0.18}, {"atoms": "Si2–O1", "group": "OH", "length_ang": 1.669, "bond_order": 0.75, "charge": -0.91, "hydrogen_bonds_accepted": 0, "angle_from_the_leaving_atom": 112}, {"atoms": "Si2–H5", "group": "H", "length_ang": 1.482, "bond_order": 0.93, "charge": -0.16, "angle_from_the_leaving_atom": 111}, {"atoms": "Si2–H6", "group": "H", "length_ang": 1.488, "bond_order": 0.9, "charge": -0.18, "angle_from_the_leaving_atom": 110}], "highest_filled_eV": -9.682, "lowest_empty_eV": 0.951}, "etchant_with_its_waters": {"molecules": "C₄H₁₂N⁺ + OH⁻ + 3 H₂O", "highest_filled_eV": -9.823}}, "mechanism": "associative: the centre takes a new group, and the bond breaks afterwards", "lowest_path_found": [{"point": "the reactants' complex", "molecules": "C₄H₁₂N⁺ + GeSiH₅O⁻ + 4 H₂O", "free_energy_at_25_C_kJ_per_mol": {"ωB97M-V": -23.1, "PBE0-D3(BJ)": -24.5, "r²SCAN-D4": -25.1, "LC-ωPBE-D3(BJ)": -21.2, "ωB97M-V in C-PCM": -26.9}, "energy_without_thermal_terms_by_ωB97M-V_kJ_per_mol": -81.7, "centre": "Si2", "centre's_charge": 0.9, "centre's_neighbours": [{"atoms": "Si2–Ge3", "group": "GeH₃, which leaves", "length_ang": 2.406, "bond_order": 0.92, "charge": 0.12}, {"atoms": "Si2–O1", "group": "O", "length_ang": 1.613, "bond_order": 0.9, "charge": -1.03, "hydrogen_bonds_accepted": 3, "angle_from_the_leaving_atom": 112}, {"atoms": "Si2–H14", "group": "H", "length_ang": 1.498, "bond_order": 0.88, "charge": -0.19, "angle_from_the_leaving_atom": 107}, {"atoms": "Si2–H15", "group": "H", "length_ang": 1.497, "bond_order": 0.88, "charge": -0.2, "angle_from_the_leaving_atom": 107}]}, {"point": "saddle 1", "what": "Between the two ends of its descents, Si2–O4 forms and H32 moves from O4 to O10.", "unstable_mode_per_cm": "345i", "that_mode_mostly_changes": ["O10–H32", "O4–H32"], "free_energy_at_25_C_kJ_per_mol": {"ωB97M-V": 27.4, "PBE0-D3(BJ)": 27.2, "r²SCAN-D4": 27.6, "LC-ωPBE-D3(BJ)": 27.9, "ωB97M-V in C-PCM": 26.4}, "energy_without_thermal_terms_by_ωB97M-V_kJ_per_mol": -26.9, "centre": "Si2", "centre's_charge": 0.91, "centre's_neighbours": [{"atoms": "Si2–Ge3", "group": "GeH₃, which leaves", "length_ang": 2.4, "bond_order": 0.93, "charge": 0.14}, {"atoms": "Si2–O1", "group": "OH", "length_ang": 1.743, "bond_order": 0.59, "charge": -0.96, "hydrogen_bonds_accepted": 0, "angle_from_the_leaving_atom": 100}, {"atoms": "Si2–O4", "group": "OH₂", "length_ang": 2.154, "bond_order": 0.28, "charge": -0.81, "hydrogen_bonds_accepted": 0, "angle_from_the_leaving_atom": 86}, {"atoms": "Si2–H14", "group": "H", "length_ang": 1.485, "bond_order": 0.9, "charge": -0.18, "angle_from_the_leaving_atom": 115}, {"atoms": "Si2–H15", "group": "H", "length_ang": 1.478, "bond_order": 0.9, "charge": -0.18, "angle_from_the_leaving_atom": 120}], "other_changing_bonds": [{"atoms": "O4–H32", "length_ang": 1.131, "bond_order": 0.51}, {"atoms": "O10–H32", "length_ang": 1.312, "bond_order": 0.35}], "other_imaginary_modes_counted_as_real_per_cm": ["18i"]}, {"point": "intermediate 1", "what": "an adduct", "molecules": "C₄H₁₂N⁺ + GeSiH₇O₂⁻ + 3 H₂O", "free_energy_at_25_C_kJ_per_mol": {"ωB97M-V": -5.4, "PBE0-D3(BJ)": 1.1, "r²SCAN-D4": -0.9, "LC-ωPBE-D3(BJ)": 9.9, "ωB97M-V in C-PCM": -20.9}, "energy_without_thermal_terms_by_ωB97M-V_kJ_per_mol": -65.3, "centre": "Si2", "centre's_charge": 1.12, "centre's_neighbours": [{"atoms": "Si2–Ge3", "group": "GeH₃, which leaves", "length_ang": 2.649, "bond_order": 0.62, "charge": -0.11}, {"atoms": "Si2–O1", "group": "OH", "length_ang": 1.688, "bond_order": 0.68, "charge": -0.89, "hydrogen_bonds_accepted": 1, "angle_from_the_leaving_atom": 88}, {"atoms": "Si2–O4", "group": "OH", "length_ang": 1.78, "bond_order": 0.54, "charge": -0.91, "hydrogen_bonds_accepted": 1, "angle_from_the_leaving_atom": 176}, {"atoms": "Si2–H14", "group": "H", "length_ang": 1.489, "bond_order": 0.84, "charge": -0.23, "angle_from_the_leaving_atom": 87}, {"atoms": "Si2–H15", "group": "H", "length_ang": 1.493, "bond_order": 0.85, "charge": -0.22, "angle_from_the_leaving_atom": 85}]}, {"point": "saddle 2", "what": "Between the two ends of its descents, Si2–Ge3 breaks.", "unstable_mode_per_cm": "45i", "that_mode_mostly_changes": ["Si2–Ge3"], "free_energy_at_25_C_kJ_per_mol": {"ωB97M-V": -4.0, "PBE0-D3(BJ)": 3.3, "r²SCAN-D4": 1.5, "LC-ωPBE-D3(BJ)": 13.0, "ωB97M-V in C-PCM": -17.8}, "energy_without_thermal_terms_by_ωB97M-V_kJ_per_mol": -66.1, "centre": "Si2", "centre's_charge": 1.15, "centre's_neighbours": [{"atoms": "Si2–Ge3", "group": "GeH₃, which leaves", "length_ang": 2.711, "bond_order": 0.57, "charge": -0.13}, {"atoms": "Si2–O1", "group": "OH", "length_ang": 1.684, "bond_order": 0.69, "charge": -0.9, "hydrogen_bonds_accepted": 1, "angle_from_the_leaving_atom": 87}, {"atoms": "Si2–O4", "group": "OH", "length_ang": 1.768, "bond_order": 0.55, "charge": -0.91, "hydrogen_bonds_accepted": 1, "angle_from_the_leaving_atom": 175}, {"atoms": "Si2–H14", "group": "H", "length_ang": 1.486, "bond_order": 0.84, "charge": -0.22, "angle_from_the_leaving_atom": 84}, {"atoms": "Si2–H15", "group": "H", "length_ang": 1.488, "bond_order": 0.85, "charge": -0.21, "angle_from_the_leaving_atom": 86}]}, {"point": "intermediate 2", "what": "an intermediate with the bond broken and a new group on the centre", "molecules": "C₄H₁₂N⁺ + SiH₄O₂ + GeH₃⁻ + 3 H₂O", "free_energy_at_25_C_kJ_per_mol": {"ωB97M-V": -44.4, "PBE0-D3(BJ)": -35.9, "r²SCAN-D4": -40.1, "LC-ωPBE-D3(BJ)": -20.8, "ωB97M-V in C-PCM": -60.8}, "energy_without_thermal_terms_by_ωB97M-V_kJ_per_mol": -103.8, "centre": "Si2", "centre's_charge": 1.36, "centre's_neighbours": [{"atoms": "Si2–Ge3", "group": "GeH₃, which leaves", "length_ang": 4.297, "bond_order": 0, "charge": -0.4}, {"atoms": "Si2–O1", "group": "OH", "length_ang": 1.652, "bond_order": 0.75, "charge": -0.9, "hydrogen_bonds_accepted": 1, "angle_from_the_leaving_atom": 44}, {"atoms": "Si2–O4", "group": "OH", "length_ang": 1.64, "bond_order": 0.79, "charge": -0.94, "hydrogen_bonds_accepted": 0, "angle_from_the_leaving_atom": 95}, {"atoms": "Si2–H14", "group": "H", "length_ang": 1.481, "bond_order": 0.88, "charge": -0.21, "angle_from_the_leaving_atom": 147}, {"atoms": "Si2–H15", "group": "H", "length_ang": 1.48, "bond_order": 0.88, "charge": -0.2, "angle_from_the_leaving_atom": 79}]}, {"point": "saddle 3", "what": "Between the two ends of its descents, H13 moves from O1 to Ge3.", "unstable_mode_per_cm": "1395i", "that_mode_mostly_changes": ["O1–H13", "Ge3–H13"], "free_energy_at_25_C_kJ_per_mol": {"ωB97M-V": -25.2, "PBE0-D3(BJ)": -23.0, "r²SCAN-D4": -34.3, "LC-ωPBE-D3(BJ)": -10.2, "ωB97M-V in C-PCM": -40.5}, "energy_without_thermal_terms_by_ωB97M-V_kJ_per_mol": -74.1, "centre": "Si2", "centre's_charge": 1.34, "centre's_neighbours": [{"atoms": "Si2–Ge3", "group": "GeH₄, which leaves", "length_ang": 4.148, "bond_order": 0, "charge": -0.09}, {"atoms": "Si2–O1", "group": "O", "length_ang": 1.619, "bond_order": 0.86, "charge": -1.0, "hydrogen_bonds_accepted": 2, "angle_from_the_leaving_atom": 40}, {"atoms": "Si2–O4", "group": "OH", "length_ang": 1.656, "bond_order": 0.74, "charge": -0.95, "hydrogen_bonds_accepted": 0, "angle_from_the_leaving_atom": 101}, {"atoms": "Si2–H14", "group": "H", "length_ang": 1.492, "bond_order": 0.86, "charge": -0.23, "angle_from_the_leaving_atom": 146}, {"atoms": "Si2–H15", "group": "H", "length_ang": 1.488, "bond_order": 0.86, "charge": -0.23, "angle_from_the_leaving_atom": 79}], "other_changing_bonds": [{"atoms": "O1–H13", "length_ang": 1.296, "bond_order": 0.34}, {"atoms": "Ge3–H13", "length_ang": 1.803, "bond_order": 0.6}]}, {"point": "the products' complex", "molecules": "C₄H₁₂N⁺ + SiH₃O₂⁻ + GeH₄ + 3 H₂O", "free_energy_at_25_C_kJ_per_mol": {"ωB97M-V": -101.0, "PBE0-D3(BJ)": -86.2, "r²SCAN-D4": -96.0, "LC-ωPBE-D3(BJ)": -90.7, "ωB97M-V in C-PCM": -102.1}, "energy_without_thermal_terms_by_ωB97M-V_kJ_per_mol": -153.8, "centre": "Si2", "centre's_charge": 1.34, "centre's_neighbours": [{"atoms": "Si2–Ge3", "group": "GeH₄, which leaves", "length_ang": 6.82, "bond_order": 0, "charge": 0.39}, {"atoms": "Si2–O1", "group": "O", "length_ang": 1.598, "bond_order": 0.95, "charge": -1.08, "hydrogen_bonds_accepted": 2}, {"atoms": "Si2–O4", "group": "OH", "length_ang": 1.668, "bond_order": 0.72, "charge": -0.95, "hydrogen_bonds_accepted": 0}, {"atoms": "Si2–H14", "group": "H", "length_ang": 1.5, "bond_order": 0.82, "charge": -0.26}, {"atoms": "Si2–H15", "group": "H", "length_ang": 1.494, "bond_order": 0.85, "charge": -0.24}], "imaginary_modes_counted_as_real_per_cm": ["9i"]}], "barrier": {"at_25_C_kJ_per_mol": {"ωB97M-V": 50.5, "PBE0-D3(BJ)": 51.7, "r²SCAN-D4": 52.7, "LC-ωPBE-D3(BJ)": 49.2, "ωB97M-V in C-PCM": 53.4}, "range_over_the_methods_kJ_per_mol": 4.2, "that_range_as_percent_of_ωB97M-V's_barrier": 8, "by_ωB97M-V_it_runs": "from the reactants' complex to saddle 1", "its_parts_by_ωB97M-V_kJ_per_mol": {"energy_in_a_vacuum": 47.5, "the_continuum": 7.3, "zero_point_energy": -9.2, "thermal_enthalpy": -3.0, "minus_T_times_entropy": 7.8}, "the_same_rise_by_the_structures'_B3LYP-D4_kJ_per_mol": 63.2}, "rates": [{"celsius": 25, "barrier_by_ωB97M-V_kJ_per_mol": 50.5, "log10_of_the_rate_per_second_with_1_mol_per_L_of_etchant_with_its_parts_together": {"ωB97M-V": 3.9, "PBE0-D3(BJ)": 3.7, "r²SCAN-D4": 3.6, "LC-ωPBE-D3(BJ)": 4.2, "ωB97M-V in C-PCM": 3.4}}, {"celsius": 80, "barrier_by_ωB97M-V_kJ_per_mol": 51.5, "log10_of_the_rate_per_second_with_1_mol_per_L_of_etchant_with_its_parts_together": {"ωB97M-V": 5.3, "PBE0-D3(BJ)": 5.1, "r²SCAN-D4": 4.9, "LC-ωPBE-D3(BJ)": 5.5, "ωB97M-V in C-PCM": 4.8}}], "net_reaction": {"about": "That bond's reaction with the neutral reagent, between separate molecules in the continuum with no explicit water, each at 1 mol/L but for water, which is pure. Against eight measured equilibria, ωB97M-V's net reactions are 28 kJ/mol (109%) too favourable for the four in which HF replaces a borate's OH, and 6 (47%) off on average for the rest.", "smiles": "O + O[SiH2][GeH3] >> O[SiH2]O + [GeH4]", "free_energy_at_25_C_kJ_per_mol": {"ωB97M-V": -102.4, "PBE0-D3(BJ)": -85.8, "r²SCAN-D4": -98.0, "LC-ωPBE-D3(BJ)": -93.4, "CCSD(T)": -98.4, "ωB97M-V in C-PCM": -106.4}, "energy_without_thermal_terms_by_ωB97M-V_kJ_per_mol": -87.8}, "other_saddles_or_held_points": {"about": "These are the structures' own B3LYP-D4 energies, with no thermal terms, above the reactants' complex. None is on the paths above.", "list": [{"between": ["the reactants' complex", "intermediate 2"], "is_a_saddle": true, "energy_kJ_per_mol": 83.7, "changing_bonds_ang": ["Si–Ge 2.46", "Si–O 2.21", "O–H 1.10", "O–H 1.36"]}]}, "starts_in_the_search": 8246, "series": ["Si–GeH₃, with H or OH on the centre, in which what changes is the number of OH groups on the centre", "MH₂(OH)–M′H₃, in which what changes is the elements M and M′", "SiH₂(OH)–GeH₃ with each etchant"], "structures_ang": {"the separate cluster": ["O 0.333 -1.542 1.382", "Si -0.451 -0.952 0.032", "Ge 0.114 1.328 -0.421", "H 1.301 -1.498 1.406", "H -1.893 -1.094 0.346", "H -0.136 -1.789 -1.157", "H 1.632 1.480 -0.653", "H -0.284 2.247 0.753", "H -0.616 1.819 -1.689"], "the reactants' complex": ["O -0.251 -1.827 1.399", "Si -0.098 -2.627 0.007", "Ge -1.979 -2.247 -1.445", "O 1.502 -0.146 2.405", "C 2.238 1.159 -0.989", "N 0.901 1.616 -1.489", "C -0.113 1.477 -0.394", "C 0.987 3.051 -1.911", "C 0.495 0.776 -2.663", "O -2.358 -0.290 1.796", "O -0.639 -3.104 3.698", "O -0.666 1.462 3.210", "H 1.926 -0.610 3.142", "H 0.005 -4.109 0.193", "H 1.129 -2.231 -0.754", "H -2.381 -0.754 -1.517", "H -1.713 -2.702 -2.902", "H -3.243 -3.010 -0.976", "H 0.875 -0.821 1.999", "H 2.156 0.108 -0.689", "H 2.969 1.272 -1.798", "H 2.518 1.779 -0.129", "H -1.089 1.792 -0.779", "H -0.149 0.429 -0.079", "H 0.193 2.111 0.445", "H 0.001 3.367 -2.272", "H 1.732 3.135 -2.711", "H 1.288 3.651 -1.044", "H -0.491 1.112 -3.007", "H 1.242 0.903 -3.455", "H 0.451 -0.271 -2.344", "H -2.629 0.037 0.925", "H -1.574 -0.892 1.609", "H -1.541 -2.876 3.964", "H -0.507 -2.637 2.823", "H 0.162 0.973 3.001", "H -1.350 0.942 2.732"], "saddle 1": ["O -1.732 -0.480 2.711", "Si -2.476 -0.183 1.163", "Ge -1.972 -2.251 0.056", "O -3.303 0.439 -0.725", "C 1.690 -1.121 1.482", "N 2.155 0.069 0.697", "C 3.639 -0.010 0.504", "C 1.813 1.323 1.442", "C 1.479 0.081 -0.641", "O -1.728 1.290 -2.385", "O -0.453 3.122 -0.933", "O -0.381 -0.695 -3.512", "H -2.051 -1.265 3.181", "H -3.889 -0.032 1.593", "H -1.663 1.022 0.894", "H -3.184 -2.801 -0.738", "H -1.548 -3.372 1.043", "H -0.817 -2.133 -0.965", "H -0.894 0.061 -3.089", "H 2.216 -1.128 2.444", "H 1.924 -2.027 0.912", "H 0.610 -1.036 1.641", "H 3.871 -0.935 -0.038", "H 3.962 0.863 -0.076", "H 4.119 -0.014 1.490", "H 2.311 1.295 2.419", "H 2.163 2.182 0.857", "H 0.725 1.367 1.568", "H 0.397 0.143 -0.486", "H 1.832 0.953 -1.202", "H 1.734 -0.845 -1.168", "H -2.588 0.813 -1.517", "H -0.930 2.433 -1.489", "H -0.419 2.729 -0.048", "H -2.244 1.750 -3.063", "H -0.462 -1.421 -2.875", "H -3.907 -0.190 -1.147"], "intermediate 1": ["O 0.741 1.271 1.382", "Si 0.430 2.488 0.254", "Ge -2.087 2.479 1.081", "O 2.080 2.561 -0.409", "C -1.823 -0.763 -1.640", "N -0.932 -1.761 -0.964", "C 0.489 -1.519 -1.376", "C -1.341 -3.147 -1.361", "C -1.049 -1.608 0.523", "O -0.530 0.339 3.603", "O 3.352 0.433 -1.414", "O 2.959 -0.382 1.179", "H 3.237 -0.180 0.252", "H -0.102 2.146 -1.094", "H 0.445 3.905 0.725", "H -2.404 2.870 2.584", "H -2.979 3.569 0.351", "H -3.054 1.235 0.944", "H 2.734 2.936 0.202", "H -2.857 -0.951 -1.328", "H -1.510 0.242 -1.338", "H -1.722 -0.886 -2.725", "H 0.564 -1.642 -2.462", "H 1.130 -2.245 -0.862", "H 0.764 -0.500 -1.087", "H -2.379 -3.307 -1.046", "H -0.676 -3.862 -0.862", "H -1.253 -3.238 -2.450", "H -0.727 -0.598 0.793", "H -0.403 -2.354 1.000", "H -2.095 -1.769 0.809", "H -1.319 0.887 3.724", "H -0.105 0.701 2.785", "H 2.882 1.265 -1.123", "H 4.239 0.718 -1.676", "H 1.595 0.782 1.297", "H 3.709 -0.115 1.730"], "saddle 2": ["O 0.817 1.165 1.327", "Si 0.902 2.556 0.382", "Ge -1.773 2.783 0.758", "O 2.619 2.433 -0.024", "C -2.526 -1.665 -1.456", "N -1.121 -1.708 -0.934", "C -0.340 -0.569 -1.518", "C -0.479 -3.004 -1.325", "C -1.141 -1.592 0.561", "O -0.723 0.583 3.501", "O 3.399 0.214 -1.317", "O 2.719 -0.837 1.122", "H 3.079 -0.584 0.236", "H 0.540 2.525 -1.059", "H 1.006 3.857 1.096", "H -2.439 2.825 2.202", "H -2.424 4.108 0.168", "H -2.758 1.731 0.092", "H 3.224 2.525 0.729", "H -3.084 -2.504 -1.024", "H -2.976 -0.711 -1.157", "H -2.494 -1.747 -2.548", "H -0.339 -0.674 -2.609", "H 0.682 -0.609 -1.128", "H -0.824 0.368 -1.224", "H -1.062 -3.826 -0.893", "H 0.546 -3.016 -0.936", "H -0.473 -3.074 -2.420", "H -1.606 -0.637 0.829", "H -0.109 -1.627 0.926", "H -1.721 -2.430 0.965", "H -1.482 1.181 3.436", "H -0.178 0.807 2.706", "H 3.153 1.092 -0.912", "H 4.333 0.295 -1.559", "H 1.578 0.538 1.280", "H 3.473 -0.773 1.727"], "intermediate 2": ["O 2.684 -0.664 0.046", "Si 3.158 0.671 0.896", "Ge 1.945 -0.159 -3.142", "O 1.948 1.742 1.178", "C -2.355 0.015 -2.083", "N -1.815 0.388 -0.736", "C -2.947 0.562 0.229", "C -1.048 1.672 -0.844", "C -0.903 -0.696 -0.245", "O 0.032 1.124 2.940", "O 1.314 -2.712 1.227", "O -0.185 -1.575 3.202", "H 2.464 -0.543 -0.936", "H 3.695 0.135 2.168", "H 4.179 1.421 0.133", "H 1.453 1.305 -3.561", "H 2.926 -0.336 -4.395", "H 0.711 -0.911 -3.827", "H -1.097 -1.854 3.034", "H -1.512 -0.109 -2.773", "H -2.911 -0.925 -1.987", "H -3.018 0.818 -2.427", "H -3.499 -0.383 0.293", "H -2.532 0.828 1.208", "H -3.600 1.362 -0.140", "H -0.670 1.935 0.150", "H -1.724 2.450 -1.216", "H -0.215 1.522 -1.540", "H -0.084 -0.813 -0.963", "H -0.510 -0.403 0.733", "H -1.479 -1.625 -0.163", "H 0.255 1.455 3.823", "H 1.236 1.504 1.835", "H 1.832 -1.998 0.781", "H 1.978 -3.332 1.565", "H -0.056 0.140 3.047", "H 0.351 -2.010 2.489"], "saddle 3": ["O 2.572 -0.575 -0.025", "Si 3.135 0.693 0.810", "Ge 1.930 -0.270 -3.041", "O 1.985 1.808 1.234", "C -2.285 0.091 -2.129", "N -1.866 0.414 -0.727", "C -3.080 0.629 0.124", "C -1.032 1.660 -0.729", "C -1.062 -0.723 -0.172", "O 0.066 1.064 3.002", "O 1.404 -2.639 1.130", "O -0.029 -1.650 3.206", "H 2.315 -0.436 -1.287", "H 3.800 0.201 2.051", "H 4.106 1.483 0.005", "H 1.368 1.120 -3.517", "H 3.088 -0.480 -4.087", "H 0.836 -1.231 -3.637", "H -0.936 -1.969 3.084", "H -1.384 -0.060 -2.735", "H -2.890 -0.823 -2.109", "H -2.873 0.931 -2.519", "H -3.679 -0.289 0.113", "H -2.752 0.859 1.145", "H -3.653 1.466 -0.291", "H -0.739 1.884 0.302", "H -1.631 2.478 -1.146", "H -0.143 1.482 -1.346", "H -0.181 -0.868 -0.805", "H -0.757 -0.468 0.848", "H -1.687 -1.624 -0.171", "H 0.278 1.382 3.892", "H 1.288 1.527 1.881", "H 1.874 -1.867 0.691", "H 2.109 -3.237 1.421", "H 0.019 0.076 3.086", "H 0.485 -2.039 2.449"], "the products' complex": ["O 2.865 0.314 0.272", "Si 2.794 1.759 0.950", "Ge -2.299 -2.689 1.843", "O 1.382 2.067 1.783", "C -2.391 0.117 -2.081", "N -1.151 0.513 -1.339", "C -1.522 1.017 0.023", "C -0.438 1.595 -2.092", "C -0.247 -0.674 -1.202", "O 3.011 0.046 -2.336", "O 1.869 -1.718 1.557", "O 0.469 -0.102 3.232", "H -3.140 -2.463 0.574", "H 3.923 1.966 1.915", "H 2.850 2.875 -0.043", "H -2.911 -3.832 2.673", "H -0.859 -3.052 1.445", "H -2.291 -1.397 2.681", "H -0.477 -0.271 3.103", "H -2.102 -0.248 -3.074", "H -2.895 -0.675 -1.514", "H -3.040 0.996 -2.170", "H -2.042 0.216 0.560", "H -0.604 1.297 0.551", "H -2.179 1.887 -0.095", "H 0.463 1.873 -1.533", "H -1.110 2.456 -2.187", "H -0.167 1.210 -3.082", "H 0.014 -1.030 -2.206", "H 0.654 -0.363 -0.661", "H -0.778 -1.454 -0.646", "H 2.967 0.162 -1.335", "H 1.025 1.334 2.341", "H 1.231 -2.154 0.973", "H 2.256 -0.949 1.016", "H 3.949 0.143 -2.555", "H 0.925 -0.774 2.659"]}, "run_times": ["search by a learned potential (OrbMol-v2) plus a model of solvation (37 atoms): 919 s on 32 vCPUs (AMD EPYC).", "convergence of saddles, with the descents to their ends, by B3LYP-D4 in C-PCM water, in PySCF, 6 runs (37 atoms): 909 to 2,255 s each on 16 vCPUs (AMD EPYC, Intel Xeon).", "relaxation of the lowest candidates by B3LYP-D4 in C-PCM water, in PySCF, 4 runs (37 atoms): 685 to 994 s each on 16 vCPUs (AMD EPYC, Intel Xeon).", "vibrations by B3LYP-D4 in C-PCM water, in PySCF, 8 runs (37 atoms): 1,143 to 1,625 s each on 32 vCPUs (AMD EPYC, Intel Xeon).", "def2-TZVPD single points in PySCF, in four functionals in SMD water, and in ωB97M-V also in C-PCM and a vacuum, 10 runs (37 atoms): 945 to 1,883 s each on 8 vCPUs (AMD EPYC, Intel Xeon).", "search by a learned potential (OrbMol-v2) plus a model of solvation, 4 runs (3 to 9 atoms): 10 to 135 s each on 4 vCPUs (AMD EPYC).", "relaxation of the lowest candidates by B3LYP-D4 in C-PCM water, in PySCF, 4 runs (3 to 9 atoms): 17 to 38 s each on 4 vCPUs (AMD EPYC).", "vibrations by B3LYP-D4 in C-PCM water, in PySCF, 4 runs (3 to 9 atoms): 7 to 129 s each on 4 vCPUs (AMD EPYC).", "search by a learned potential (OrbMol-v2) plus a model of solvation (28 atoms): 2,044 s on 16 vCPUs (AMD EPYC).", "relaxation of the lowest candidates by B3LYP-D4 in C-PCM water, in PySCF (28 atoms): 419 s on 8 vCPUs (AMD EPYC).", "vibrations by B3LYP-D4 in C-PCM water, in PySCF (28 atoms): 659 s on 16 vCPUs (AMD EPYC).", "def2-TZVPD single points in PySCF, in four functionals in SMD water, and in ωB97M-V also in C-PCM and a vacuum, 5 runs (3 to 28 atoms): 18 to 758 s each on 4 vCPUs (AMD EPYC, Intel Xeon)."]}